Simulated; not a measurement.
{"fragment": "Ti(CH2)", "formula": "TiCH2", "face": "γ-TiAl(110)", "about": "Part of a network of reactions for the thermal atomic layer deposition of TiAl on itself. The slab was cut from the crystal at rev-vdW-DF2's lattice (a = 2.808, c = 4.064 Å), and is 8.4 Å thick, with its lowest 57% of atoms held and Al outermost. Its indices are those of the usual four-atom cell, whose a is √2 times that one. In rev-vdW-DF2 it had the lowest surface energy, by only 1 to 3%, of 8 endings of 5 low-index faces that aren't polar, each in its smallest cell, at chemical potentials midway between those of the film's equilibria with its two neighbouring solids. In rev-vdW-DF2's tests of this slab with Cl, CO and an adatom, a finer k-mesh than the energies' moved an energy of adsorption by up to 0.02 eV (1.3%), a wider cell (where the site was the same) by 0.02 eV (1.4%), and more held layers by 0.09 eV (6.0%), where the percentages are of those energies' mean size. The film is taken to be this form of the crystal, though it may grow in another, or be amorphous. The clean slab has no moment in rev-vdW-DF2, but r²SCAN+rVV10 has a magnetic state that is 5 meV an atom lower, which isn't used.", "method": "Plane-wave PAW DFT. rev-vdW-DF2 made the structures and vibrations, from starts that learned potentials proposed, and r²SCAN+rVV10, optB88-vdW and RPBE are single points on those structures. optB88-vdW is close kin to rev-vdW-DF2, so their agreement shows little, and RPBE has no dispersion, so it binds large fragments too weakly. A star marks what is adsorbed. Each fragment is alone in its cell on a clean face, where a film that grows is crowded and rough. Energies are electronic, with no zero-point energy unless they say so. The slab is Al48Ti36, with its lowest 48 atoms held, in a cell of 1.37 nm² by 25 Å, with a dipole correction. Its k-mesh is 2×2 shifted for structures and 3×3 for energies, which are extrapolated from a Gaussian smearing of 0.2 eV. Each energy had a search for lower electronic states. rev-vdW-DF2's also tested for a magnet, and the other methods have spin only where it found one. Free molecules and solids were relaxed in rev-vdW-DF2 too, in cells and meshes of their own, and each method has one cutoff for them and the slab. Atoms count as bonded within 1.22 times the sum of their covalent radii plus 0.1 Å, and hollows of different stacking aren't told apart. Wavenumbers are with the slab held still, so by the reduced mass the stretch of a bond to one of its atoms is too low, by up to about half where that atom is much the lighter.", "search": "The learned potential PET-MAD relaxed 40 starts, which were made by docking it at random sites. It then tried 16 changes to the lowest. Another learned potential relaxed 96 more starts. DFT relaxed 3 of the proposed structures.", "known_errors": ["Against 9 binding energies of H, O and small molecules on Ru, Rh and Ir, derived from measurements, the mean absolute error was 0.33 eV (29% of the mean size) in rev-vdW-DF2, 0.49 (43%) in r²SCAN+rVV10, 0.33 (29%) in optB88-vdW and 0.29 (25%) in RPBE. In rev-vdW-DF2, all of them were too strong. RPBE's error is mostly that of NH₃ and two alkanes, which it binds too weakly or not at all. In rev-vdW-DF2, 7 differences between them of over 0.2 eV (0.61 on average) were 25% off, and 100% had the right sign. So rev-vdW-DF2 missed our pass mark (0.2 eV and 25%, with differences under 50% off and 85% right in sign). Trends between faces are barely tested. No measured case had a halogen, a precursor or a large ligand, or was on Mo or a compound.", "In all 26 whole reactions that were checked against tabulated enthalpies (of metal halides, carbonyls and RuO₄), all four methods put the way from the gaseous precursor to the film too far uphill, by a mean 1.6 to 1.9 eV a molecule (47% to 57% of the mean size). Their spread doesn't show this error, and how it's shared among the steps is unknown.", "A random 75 early fragments were searched again, about three times as hard and from another seed. In rev-vdW-DF2 that found a state over 0.1 eV lower (3% of a mean formation energy) in 6 of them, by at most 0.8 eV. The larger ones among them had had about 50 to 65 starts on PET-MAD, where later ones have 112."], "formation_energy_eV": {"reaction": "Ti(solid) + CH4(g) → Ti(CH2)* + H2(g)", "rev-vdW-DF2": 0.75, "r²SCAN+rVV10": 0.77, "optB88-vdW": 0.74, "RPBE": 1.1, "range": "0.36 eV, 43% of their mean size (0.03 eV without RPBE)", "signs": "agree"}, "in_rev-vdW-DF2": {"bonded": "Ti to 4 Al and 1 Ti; C to 2 Al", "bonds_to_the_slab_Å": {"Ti1–Ti(s)": [2.42], "Ti1–Al(s)": [2.68, 2.68, 2.8, 2.8], "C2–Al(s)": [2.14, 2.14]}, "own_bonds_Å": {"Ti1–C2": 2.04, "Ti1–H3": 2.04, "C2–H3": 1.14, "C2–H4": 1.1}, "bader_charge_e": -0.66, "bader_charges_e": {"Ti1": 0.7, "C2": -1.38, "H3": -0.05, "H4": 0.06}, "work_function_eV": {"clean": 4.29, "with_it": 4.04}, "d_band_centre_of_the_bonded_atoms_when_clean_eV": 1.13, "largest_move_of_a_slab_atom_Å": 0.17, "wavenumbers_cm-1": "146 182 214 297 325 548 588 632 727 1360 2597 3027", "poses_and_their_eV_above_it_on_the_structures_mesh": [["Ti to 4 Al and 1 Ti; C to 2 Al", 0.0], ["Ti to 4 Al and 2 Ti; C to 2 Al and 1 Ti; H to 1 Ti", 0.37]], "structure_Å": "Ti1 0.00 0.00 0.97; C2 -1.93 -0.01 1.63; H3 -1.27 0.00 2.56; H4 -2.96 -0.01 2.01; Ti(s) 0.04 0.00 -1.45; Al(s) 2.24 -1.38 0.01; Al(s) -2.06 -1.47 0.08; Al(s) 2.24 1.38 0.00; Al(s) -2.07 1.46 0.09"}, "run_times": ["a search for a fragment's poses with the learned potential PET-MAD (88 atoms): 389 s on 16 vCPUs (Intel Xeon).", "relaxations with a learned potential, and not DFT (88 atoms): 19 s on one shared H100.", "rev-vdW-DF2 relaxation of a slab, 4 runs (84 to 88 atoms): 24 to 388 s each on 16 vCPUs (AMD EPYC, Intel Xeon).", "rev-vdW-DF2 single point on a slab, with a search for lower electronic states, 3 runs (84 to 88 atoms): 22 to 274 s each on 16 vCPUs (AMD EPYC).", "r²SCAN+rVV10 single point on a slab, with a search for lower electronic states, 2 runs (84 to 88 atoms): 85 to 169 s each on 16 vCPUs (AMD EPYC).", "optB88-vdW single point on a slab, with a search for lower electronic states, 2 runs (84 to 88 atoms): 35 to 50 s each on 16 vCPUs (AMD EPYC).", "RPBE single point on a slab, with a search for lower electronic states, 2 runs (84 to 88 atoms): 26 to 36 s each on 16 vCPUs (AMD EPYC).", "rev-vdW-DF2 force constants of an adsorbate by finite differences in the DFT code (88 atoms): 293 s on 16 vCPUs (AMD EPYC)."]}